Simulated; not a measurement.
{"material": "amorphous Ta₆₇Bi₂₁Al₆W₆ oxide", "nominal_atomic_percent": {"Al": 1.84, "Bi": 6.44, "O": 69.33, "Ta": 20.55, "W": 1.84}, "how_its_cells_were_made": "The learned potential PET-MAD-S 1.6 cooled 6 melts of about 98 atoms (starting temperature 3900 to 4300 K) at 87 to 94 K/ps, with its pressure corrected to DFT's, to 45% of their starting temperature, and then to 300 K in a few ps. VASP, in r²SCAN+rVV10 without spin, then relaxed each glass's atoms and volume at 0 K. Springs kept the hot anions from pairing. So fast a quench leaves more disorder than a real glass has, and the composition may really crystallise or unmix.", "cell": "Number 6 of 6. One cell's values scatter about the glass's.", "atoms_in_the_cell": {"Al": 2, "Bi": 6, "O": 68, "Ta": 20, "W": 2}, "structure": {"method": "A learned potential's quench, last relaxed in r²SCAN+rVV10 by our DFT code.", "cubic_cell_side_angstrom": 11.145, "positions_angstrom": {"Al": [[9.67, 10.86, 9.26], [5.77, 7.97, 9.57]], "Bi": [[4.37, 4.22, 2.43], [0.86, 9.61, 1.27], [8.63, 8.67, 3.84], [10.43, 5.76, 7.64], [6.86, 1.61, 9.53], [5.8, 6.48, 5.54]], "O": [[3.73, 9.68, 4.33], [8.05, 9.26, 6.03], [10.81, 3.23, 3.56], [8.33, 10.81, 7.98], [1.26, 8.14, 2.76], [9.22, 2.87, 0.84], [3.01, 1.95, 1.81], [0.15, 1.52, 1.71], [7.14, 6.96, 3.77], [8.66, 5.76, 0.12], [6.97, 1.96, 6.86], [5.1, 8.01, 2.18], [1.8, 1.97, 8.17], [8.07, 0.76, 2.06], [1.21, 3.64, 6.35], [4.54, 0.91, 8.14], [6.74, 9.58, 3.56], [10.53, 9.51, 8.12], [1.79, 11.14, 3.12], [3.33, 6.07, 2.39], [2.74, 3.24, 4.09], [0.91, 1.46, 4.77], [8.14, 0.52, 4.6], [10.72, 1.16, 8.5], [1.27, 9.03, 5.52], [5.0, 9.57, 9.54], [6.75, 7.71, 11.02], [4.08, 3.34, 6.65], [3.86, 10.05, 1.33], [2.92, 0.65, 10.44], [6.7, 3.0, 2.0], [4.52, 6.76, 9.32], [8.18, 3.09, 4.3], [9.49, 4.87, 5.56], [3.1, 9.98, 7.0], [9.41, 7.3, 6.61], [5.62, 2.12, 4.57], [1.02, 7.23, 7.58], [4.53, 5.14, 4.58], [10.73, 8.11, 0.28], [10.97, 0.11, 10.63], [5.56, 1.21, 11.11], [9.39, 7.04, 9.08], [3.32, 0.93, 5.53], [1.03, 2.75, 10.63], [1.16, 6.1, 0.78], [6.13, 5.37, 1.36], [8.76, 9.29, 9.88], [8.65, 0.74, 10.44], [0.84, 11.13, 6.55], [1.46, 3.97, 2.01], [7.0, 3.53, 10.32], [3.6, 4.27, 0.26], [3.36, 5.95, 6.87], [9.75, 2.23, 6.32], [1.77, 5.76, 4.58], [6.82, 4.82, 6.16], [1.61, 10.58, 8.95], [5.33, 0.52, 2.57], [10.68, 5.96, 3.26], [10.11, 10.32, 1.88], [8.42, 4.9, 2.56], [8.39, 7.97, 1.72], [8.75, 4.09, 8.05], [1.84, 5.28, 9.44], [5.74, 10.91, 6.11], [2.61, 8.49, 8.85], [6.91, 7.99, 8.22]], "Ta": [[6.63, 7.1, 1.76], [7.08, 1.81, 3.39], [8.66, 8.55, 7.85], [4.97, 9.79, 2.99], [9.6, 0.88, 1.03], [8.15, 3.53, 6.45], [1.38, 2.16, 2.97], [0.39, 1.89, 6.62], [1.83, 4.46, 0.12], [1.19, 9.18, 7.46], [3.61, 10.51, 8.74], [4.11, 0.72, 0.94], [4.82, 1.7, 6.29], [7.52, 11.11, 6.24], [2.08, 10.72, 4.96], [2.83, 6.59, 8.53], [7.84, 4.13, 0.72], [1.52, 6.32, 2.7], [2.8, 4.49, 5.53], [9.05, 7.68, 10.93]], "W": [[9.68, 4.56, 3.76], [1.13, 1.21, 9.65]]}}, "density": {"method": "The volume that VASP's r²SCAN+rVV10 gave after the learned potential's quench.", "known_error": "It was 4% from the measured density (root mean square) in 45 oxide glasses and dense films.", "g_per_cm3": 7.66}, "thermal_conductivity": {"method": "Calculated by the harmonic theory of Allen and Feldman, in r²SCAN+rVV10 without spin, by our plane-wave PAW DFT code. That relaxed the cell's atoms again at its volume, to 0.003 eV/Å, and found its force constants by perturbation theory, at 500 eV and Γ. They were interpolated to 4×4×4 wavevectors, with the long-ranged forces of the Born charges. A mode's diffusivity sums its couplings to the others by the heat flux, and we gave that sum's delta function a Gaussian's standard deviation of 1.1 meV, which is four spacings of the lower half of the modes. The modes have Bose–Einstein statistics, and the structure is frozen at every temperature. Anharmonicity, the long free paths of sound waves, any electrons' heat and a film's interfaces are left out.", "known_error": "It usually reads low, and it failed its check on films. For about 55 bulk oxide glasses at room temperature, it gave a median 0.8 of the measured value, and 0.65 to 1.1 for eight in ten. About a quarter of those were measured as diffusivities, which we multiplied by our own heat capacities. For 19 oxide and nitride films the median was 0.8 too, but that range was 0.5 to 1.6, and it predicted the changes between one laboratory's films no better than assuming none. In–Zn and In–Ga–Zn oxides read 0.45 to 0.75, and no oxide of Hf or Zr could be checked. Other temperatures are nearly unchecked, and the cold values can be much lower still, as Si₃N₄'s was at 100 K.", "at_300_k_w_per_m_k": 0.598, "along_x_y_and_z_at_300_k_w_per_m_k": [0.572, 0.598, 0.626], "by_temperature_w_per_m_k": {"100 K": 0.303, "150 K": 0.412, "200 K": 0.493, "250 K": 0.553, "300 K": 0.598, "400 K": 0.658, "500 K": 0.693, "600 K": 0.714}}, "dielectric_response": {"method": "Perturbation theory in r²SCAN+rVV10 by our DFT code, on a shifted 2×2×2 mesh, with the ions' part from the harmonic modes at Γ. One soft mode can dominate that part in a cell.", "known_error": "These weren't themselves checked against measurements. In 356 oxide cells both constants were a median 2% above those of a method in VASP, whose static constant erred by about 25% against measured oxides. That one was 1.6 to 1.8 times too high for five of nine films with much La or Zr, and only 0.4 to 0.6 of the four highest measured constants, those of Nb₂O₅, SrTa₂O₆, LaLuO₃ and a bismuth borate.", "electronic_dielectric_constant": 4.37, "static_dielectric_constant": 22.5, "mean_born_charges_e": {"Al": 3.46, "Bi": 4.34, "O": -2.42, "Ta": 6.0, "W": 5.97}}, "run_times": ["r²SCAN+rVV10 relaxation, perturbation theory with a field and Allen–Feldman sums in our DFT code (98 atoms): 576 s on 16 vCPUs (AMD EPYC)."]}